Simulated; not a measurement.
{"formula": "Fe5NiRh2", "space_group": "I4/mmm", "property": "relaxed structure and formation energy", "method": {"name": "r²SCAN", "program": "dft", "known_error": "On magnetic metals in our tests, it missed measured formation enthalpies by 0.08 eV per atom and volumes by 2% on average. Its competing phases and elements may have used any of our builds. Put on one zero, their energies agreed within 0.13 meV per atom in nine of ten, but about one magnetic run in fifty ended in another state."}, "notes": ["A learned potential took the relaxation's first steps, and DFT finished it. No distortion of lower symmetry was looked for, except any that an order of spins or orbitals brings, so the crystal may be unstable against one.", "The hull is built from a list of measured and predicted phases of these elements, in the same method. Most of those were relaxed by a learned potential and then loosely by DFT, which in a few left the potential's cell as it was.", "In our tests the cohesive energies of 22 transition metals missed by 0.4 eV per atom on average, and a compound carries its elements' errors in proportion.", "The states at the Fermi level are averaged over about 0.1 eV.", "A label such as Fe1 counts that element's sites, in the structure's order.", "The formation energy is relative to ferromagnetic bcc Fe, ferromagnetic fcc Ni and fcc Rh.", "Our list of phases has no other structure of this formula, so none was compared.", "r²SCAN puts the magnetic metals Cr, Fe and Co too low in energy beside many of their compounds, so one that has been made can seem unstable, most of all where that element is among its competing phases. In our tests, the formation energies of CoSb, Co₂P, Zr₂Co, HfCo₂, FeGe, FeSi and Cr₃Si lay about 0.1 to 0.2 eV per atom above measured ones, but those of Pt's alloys with Cr or Fe (CrPt₃, FePt, FePt₃ and Fe₃Pt) lay about as far below.", "The calculation leaves out spin–orbit coupling, which is strong on Rh, and can change or remove the moments, and with them the order and any gap.", "r²SCAN can give a metal moments that are too large, or that the real one lacks, and can choose the wrong order."], "structure": {"cell": {"a": 4.145, "c": 11.661}, "sites": [["Fe", "2a", 0, 0, 0], ["Fe", "8g", 0, 0.5, 0.1191], ["Ni", "2b", 0, 0, 0.5], ["Rh", "4e", 0, 0, 0.2514]], "relaxed_in": "r²SCAN", "before_relaxation": {"source": "a calculated one from the Alexandria database", "space_group": "I4/mmm", "cell": {"a": 4.18, "c": 11.635}, "sites": [["Fe", "2a", 0, 0, 0], ["Fe", "8g", 0, 0.5, 0.1177], ["Ni", "2b", 0, 0, 0.5], ["Rh", "4e", 0, 0, 0.2515]]}}, "values": {"formation_energy_eV_per_atom": -0.136, "energy_above_hull_meV_per_atom": 39, "cohesive_energy_eV_per_atom": 4.99, "band_gap_eV": 0.0, "states_at_fermi_level_per_eV_per_atom": 0.66, "unenhanced_sommerfeld_coefficient_mJ_per_K2_per_mol_of_atoms": 1.56, "density_g_per_cm3": 9.01, "volume_Å3_per_atom": 12.52, "magnetic_order": "ferromagnetic", "kind_of_order_is_decided_in_this_method": true, "net_moment_μB_per_formula_unit": 17.95, "dimensions_of_bonding": 3, "is_polar": false, "nearest_neighbours_Å": {"Fe–Fe": 2.49, "Fe–Ni": 2.49, "Fe–Rh": 2.56}, "neighbours": {"Fe1": "8 Fe at 2.49 Å, 4 Ni at 2.93 Å and 2 Rh at 2.93 Å", "Fe2": "7 Fe (2 at 2.49, 1 at 2.78 and 4 at 2.93 Å), 2 Ni at 2.49 Å and 4 Rh (2 at 2.56 and 2 at 2.58 Å)", "Ni": "12 Fe (8 at 2.49 and 4 at 2.93 Å) and 2 Rh at 2.90 Å", "Rh": "9 Fe (4 at 2.56, 4 at 2.58 and 1 at 2.93 Å), 1 Ni at 2.90 Å and 4 Rh at 2.93 Å"}, "lowest_mixture_of_other_formulas": [{"formula": "Fe3Rh", "space_group": "P4/mmm", "share_of_atoms": 0.5, "formation_energy_eV_per_atom": -0.165, "structure_is_from": "Alexandria"}, {"formula": "Fe5Rh3", "space_group": "Cmmm", "share_of_atoms": 0.333, "formation_energy_eV_per_atom": -0.212, "structure_is_from": "Alexandria"}, {"formula": "FeNi3", "space_group": "Pm-3m", "share_of_atoms": 0.167, "formation_energy_eV_per_atom": -0.13, "structure_is_from": "the Materials Project"}], "energy_above_that_mixture_meV_per_atom": 39}, "run_times": {"relaxation_and_ground_state": ["The learned potential PET-OMat, first guess at the structure, which DFT may not use (8 atoms): 12 s on 4 vCPUs (AMD EPYC).", "r²SCAN single point, 16 runs: from 9 s (8 atoms, 100 k-points, spin-polarised) to 59 s (16 atoms, 144 k-points, spin-polarised, light settings) on 4 vCPUs (AMD EPYC), summing to 6.3 min.", "r²SCAN single point, 3 runs (16 atoms, spin-polarised): from 13 s (144 k-points, light settings) to 14 s (432 k-points) on 16 vCPUs (AMD EPYC), summing to 41 s.", "r²SCAN relaxation, 3 runs (spin-polarised): from 9 s (8 atoms, 400 k-points, 5 steps) to 23 s (16 atoms, 196 k-points, 7 steps) on 16 vCPUs (AMD EPYC), summing to 50 s.", "r²SCAN single point with band energies (8 atoms, 864 k-points, bands at 187 k-points, spin-polarised): 20 s on 16 vCPUs (AMD EPYC).", "Together these used 56 vCPU-minutes."]}}